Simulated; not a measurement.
{"formula": "La7HgBr12", "space_group": "R-3", "property": "relaxed structure and formation energy", "method": {"name": "r²SCAN+rVV10", "program": "dft"}, "notes": ["A learned potential took the relaxation's first steps, and DFT finished it. No distortion of lower symmetry was looked for, except any that an order of spins or orbitals brings, so the crystal may be unstable against one.", "The values with spin–orbit coupling rest on a further run, with no atom moved and the spins started along c. All the others leave it out.", "The hull is built from a list of measured and predicted phases of these elements, in the same method. Most of those were relaxed by a learned potential and then loosely by DFT, which in a few left the potential's cell as it was.", "A label such as La1 counts that element's sites, in the structure's order.", "Our list of phases has no other structure of this formula, so none was compared.", "Its gap is called direct or indirect in the zone of the magnetic cell, which is twice as large as the crystal's primitive cell and folds its bands.", "r²SCAN+rVV10 can choose the wrong magnetic order, or give one to a crystal that really has none."], "caution": "Some of these results are doubtful; see the notes after them.", "structure": {"cell": {"a": 16.117, "c": 9.032}, "sites": [["La", "3a", 0, 0, 0], ["La", "18f", 0.0479, 0.1725, 0.2994], ["Hg", "3b", 0, 0, 0.5], ["Br", "18f", 0.0408, 0.5987, 0.1579], ["Br", "18f", 0.0548, 0.1974, 0.8587]], "relaxed_in": "r²SCAN+rVV10", "before_relaxation": {"source": "a calculated one from the Alexandria database", "space_group": "R-3", "cell": {"a": 16.291, "c": 9.477}, "sites": [["La", "3a", 0, 0, 0], ["La", "18f", 0.0434, 0.1706, 0.3085], ["Hg", "3b", 0, 0, 0.5], ["Br", "18f", 0.0377, 0.5874, 0.1621], ["Br", "18f", 0.0482, 0.1884, 0.8492]]}}, "values": {"formation_energy_eV_per_atom": -1.888, "energy_above_hull_meV_per_atom": 45, "cohesive_energy_eV_per_atom": 4.29, "band_gap_eV": 0.23, "gap_is_direct": false, "least_direct_gap_eV": 0.26, "density_g_per_cm3": 5.23, "volume_Å3_per_atom": 33.86, "magnetic_order": "antiferromagnetic", "kind_of_order_is_decided_in_this_method": false, "net_moment_μB_per_formula_unit": 0.0, "formation_energy_with_spin_orbit_eV_per_atom": -1.896, "band_gap_with_spin_orbit_eV": 0.22, "dimensions_of_bonding": 3, "is_polar": false, "nearest_neighbours_Å": {"La–Br": 3.04, "La–Hg": 3.08}, "neighbours": {"La1": "6 Br at 3.12 Å and 6 La at 3.67 Å", "La2": "5 Br (2 at 3.04, 2 at 3.06 and 1 at 3.10 Å), 1 Hg at 3.08 Å and 1 La at 3.67 Å [1 more Br at 4.00 Å]", "Hg": "6 La at 3.08 Å [octahedron]", "Br1": "3 La (2 at 3.06 and 1 at 3.10 Å)", "Br2": "3 La (2 at 3.04 and 1 at 3.12 Å)"}, "lowest_mixture_of_other_formulas": [{"formula": "La2Br5", "space_group": "P2_1/m", "share_of_atoms": 0.583, "formation_energy_eV_per_atom": -2.213, "structure_is_from": "the Materials Project"}, {"formula": "La3HgBr3", "space_group": "Pm-3m", "share_of_atoms": 0.35, "formation_energy_eV_per_atom": -1.531, "structure_is_from": "Alexandria"}, {"formula": "LaBr", "space_group": "P6_3/mmc", "share_of_atoms": 0.067, "formation_energy_eV_per_atom": -1.605, "structure_is_by_analogy": true}], "energy_above_that_mixture_meV_per_atom": 45}, "notes_on_the_results": {"notes": ["Its opposed spins lie so far apart that its lead over parallel ones probably comes from another filling of the orbitals, and not from their coupling, so the kind of order isn't decided.", "Through its 6 Br, La1 shares edges with 6 La. Through its 5 Br, La2 shares edges with 2 La, and corners with 6 La (La–Br–La 90 to 163°). That count leaves out Hg.", "The formation energy is relative to double hcp La, solid Hg and solid Br₂.", "Spin–orbit coupling changes the gap by at most a third, and on average narrows the direct gaps by under a third of the least one, so the bands are taken not to be inverted by it. Its band edges weren't searched for again with spin–orbit coupling, so its gap with that may be too wide.", "In r²SCAN+rVV10, a gap as narrow as this crystal's is often half the real one, or less."], "on_the_method": {"known_error": "On compounds with a large volume per atom in our tests, it missed measured formation enthalpies by 0.06 eV per atom and volumes by 1.7% on average. Its competing phases and elements may have used any of our builds. Put on one zero, their energies agreed within 0.13 meV per atom in nine of ten, but about one magnetic run in fifty ended in another state."}}, "run_times": {"relaxation_and_ground_state": ["The learned potential PET-MAD, first guess at the structure, which DFT may not use (20 atoms): 14 s on 4 vCPUs (AMD EPYC).", "r²SCAN+rVV10 single point, 10 runs: from 5 s (20 atoms, 54 k-points, light settings) to 86 s (20 atoms, 162 k-points, spin-polarised) on 16 vCPUs, summing to 6.2 min.", "r²SCAN+rVV10 relaxation, 2 runs (20 atoms, spin-polarised): 26 s (3×3×3 k-mesh, 11 steps) and 26 s (4×4×4 k-mesh, 5 steps) on 16 vCPUs (AMD EPYC).", "r²SCAN+rVV10 single point with band energies, 4 runs (40 atoms, spin-polarised): from 66 s (81 k-points, bands at 41 k-points) to 2.7 min (81 k-points, bands at 43 k-points) on 16 vCPUs, summing to 6.9 min.", "r²SCAN+rVV10+SOC single point with band energies (40 atoms, 3×3×3 k-mesh, bands at 10 k-points): 4.9 min on 16 vCPUs (Intel Xeon).", "Together these used 5.1 vCPU-hours."]}}